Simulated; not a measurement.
{"formula": "AgNiTe", "space_group": "F-43m", "property": "orbital make-up of the electronic states", "method": {"name": "r²SCAN, with Löwdin's projections of the states", "program": "our DFT code", "known_error": "In our tests on 61 crystals, our DFT code and VASP agreed within 0.05 eV on a centre and 1 point on a share nine times in ten, but another choice of orbitals often changes a share by 10 to 60% of itself, and typically moves a centre by 0.1 eV, or by 0.3 for an early metal's d and 0.7 for a metal's p."}, "notes": ["Our DFT code projects the states on free atoms' orbitals, made orthogonal by Löwdin's method, and our own script averages over energy, so counts and shares are approximate.", "A shell's centre is the mean energy of the middle 80% of its filled states, over all its element's atoms, and its marks are the means around their 10% and 90% points. Its count includes its share of the bonds, so a formally empty shell has one too.", "Energies are from the Fermi level, and states are counted down to −12 eV, or −17 for Te 5s and Te 5p. A shell may have gaps between its marks, so its centre is a mean and needn't be a level. Weight in a distant band can pull a mark far out, and the centre too.", "Densities of states are of both spins, and are converged to about 5%, except beside narrow peaks and in dips. Those at the Fermi level are averaged over about 0.1 eV, so beside a steep edge they take in its tail.", "The rest of the states lies in shells that aren't named, such as most elements' outer s, or in no orbital, as between the atoms. Most metals' empty p shells aren't projected on, so their neighbours' counts and shares take in part of that weight.", "These states are calculated without spin–orbit coupling, which would split Te 5p."], "structure": {"cell": {"a": 6.103}, "sites": [["Ag", "4a", 0, 0, 0], ["Ni", "4c", 0.25, 0.25, 0.25], ["Te", "4b", 0.5, 0.5, 0.5]], "relaxed_in": "r²SCAN", "starting_structure": "a calculated one from the Open Quantum Materials Database"}, "values": {"filled_shells": {"Ag 4d": {"electrons_per_atom": 9.8, "centre_eV": -4.78, "lower_mark_eV": -5.8, "upper_mark_eV": -3.0}, "Ni 3d": {"electrons_per_atom": 9.0, "centre_eV": -1.47, "lower_mark_eV": -3.3, "upper_mark_eV": -0.5}, "Te 5s": {"electrons_per_atom": 1.8, "centre_eV": -12.35, "lower_mark_eV": -12.9, "upper_mark_eV": -7.7}, "Te 5p": {"electrons_per_atom": 4.5, "centre_eV": -4.27, "lower_mark_eV": -6.5, "upper_mark_eV": -1.2}}, "states_at_the_fermi_level_per_eV_per_atom": 0.58, "mean_states_per_eV_per_atom_in_ranges_from_the_fermi_level": {"−1.5 to 0 eV": 1.46, "−0.3 to 0 eV": 0.71, "0 to 0.3 eV": 0.53, "0 to 1.5 eV": 0.25}, "shares_at_the_fermi_level_percent": {"Ni 3d": 51, "Te 5p": 32, "Ag 4d": 6, "Te 5s": 2, "the rest": 9}, "states_at_the_fermi_level_per_eV_per_atom_of_its_element": {"Ag 4d": 0.11, "Ni 3d": 0.89, "Te 5s": 0.038, "Te 5p": 0.55}}, "ground_state": {"method": "r²SCAN", "program": "our DFT code", "energy_above_hull_meV_per_atom": 111, "magnetic_order": "none"}, "notes_on_the_results": {"notes": ["Within 1.5 eV of the Fermi level the density of states, per eV and atom and averaged over about 0.1 eV, is highest (3.79) at −1.40 eV. It stays above half of that from −1.63 to −1.27 eV, which reaches beyond those 1.5 eV. Within 1.5 eV of the Fermi level it is lowest (0.018) at +0.95 eV."]}, "run_times": {"this_property": ["Our DFT code, r²SCAN single point with density of states (3 atoms, 10×10×10 k-mesh, 19×19×19 k-mesh for the density of states): 17 s on 4 vCPUs (Intel Xeon)."]}}